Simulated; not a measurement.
{"formula": "Ba2SrCaO4", "space_group": "P2/m", "property": "refractive index and optical absorption", "method": {"name": "r²SCAN by independent particles, moved to HSE06's gap, without excitons, local fields, phonons or spin–orbit coupling", "program": "dft", "known_error": "In our tests on 54 crystals with direct gaps over 1.2 eV, it missed the refractive index measured below the gap by 3% on average, while Abbe numbers were about a quarter too high, and absorption near the edge was often only half the measured."}, "notes": ["The onsets share the error of HSE06's gap. In our tests on 150 semiconductors to which it gave 1 to 4 eV, HSE06 missed the measured gap by 0.3 eV on average, and was up to about 1 eV too narrow in ionic ones.", "Coordinates of k are in the reciprocal axes of the conventional cell.", "The remaining notes are on the crystal's structure and ground state.", "The gap in r²SCAN is typically 20 to 30% too narrow, by our tests."], "structure": {"cell": {"a": 6.422, "b": 3.712, "c": 6.491, "beta": 109.21}, "sites": [["Ba", "1a", 0, 0, 0], ["Ba", "1e", 0.5, 0.5, 0], ["Sr", "1f", 0, 0.5, 0.5], ["Ca", "1g", 0.5, 0, 0.5], ["O", "2m", 0.2499, 0, 0.7283], ["O", "2n", 0.2635, 0.5, 0.2737]], "relaxed_in": "r²SCAN", "starting_structure": "a calculated one from the Alexandria database"}, "values": {"refractive_index_at_long_wavelengths": 1.89, "electronic_permittivity": 3.59, "refractive_index_at_589_nm": 1.93, "birefringence_at_long_wavelengths": 0.002, "birefringence_at_589_nm": 0.004, "abbe_number": 30, "onset_of_direct_absorption_at_1_per_μm_eV": 3.92, "onset_above_band_gap_eV": 0.17, "onset_of_direct_absorption_at_10_per_μm_eV": 4.73, "direct_absorption_at_589_nm_per_μm": 0, "efficiency_of_an_ideal_solar_cell_0.5_μm_thick_by_direct_absorption_percent": 0.2}, "ground_state": {"method": "r²SCAN", "program": "dft", "energy_above_hull_meV_per_atom": 72, "magnetic_order": "none"}, "notes_on_the_results": {"notes": ["Every transition is moved up by 0.98 eV, which makes the least direct gap 3.75 eV, as in HSE06. That is also its band gap.", "The transition across r²SCAN's least direct gap, at the zone-boundary point k = (0.5, 0.5, −0.5), is weak: its Kane energy 2|p|²/m is 0.36 eV, as a mean over polarisations. No transition at that point up to 3.0 eV higher has a mean Kane energy of 1 eV.", "Some polarisation reaches 1 per μm at 3.81 eV, and at 4.00 eV all of them do, a spread of 0.19 eV. The first polarisation lies at 4° from c and the last along b, 90° apart.", "Up to 11 eV, the mean ε₂, smoothed by 0.1 eV, has peaks of 5.2 at 8.7 eV and 5.3 at 9.7 eV."]}, "run_times": {"this_property": ["HSE06 single point with band energies (8 atoms, 54 k-points, bands at 5 k-points): 10 s on 16 vCPUs (AMD EPYC).", "r²SCAN single point with independent-particle optics (8 atoms, 120 k-points, 60-point k-mesh for the optics, 82 bands, k·p interpolation between the k-points): 36 s on 4 vCPUs (AMD EPYC).", "r²SCAN single point with independent-particle optics (8 atoms, 120 k-points, 1 k-point for the optics, 35 empty bands): 13 s on 4 vCPUs (AMD EPYC).", "Together these used 5.9 vCPU-minutes."]}}